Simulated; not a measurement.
{"formula": "MoCuAl2", "space_group": "Cmmm", "property": "optical response and colour of a metal", "method": {"name": "r²SCAN", "program": "dft", "known_error": "In our tests on 21 metals, its reflectance near 633 nm missed the measured one by 4 percentage points in the median, but by 19 to 28 in copper, TiN and AuAl₂, and in an earlier test by 38 in VN."}, "notes": ["The spectrum is that of independent particles, without local fields or spin–orbit coupling. The free electrons' damping isn't calculated, but taken as 0.1 eV. The transitions between bands are smeared by 0.1 eV, and their lifetimes, which would smooth peaks and dips, are left out.", "A reflectance is a flat surface's at normal incidence, and the colour is that of its mirror reflection in daylight. They and ε are means over polarisations. The film is free-standing and has that mean ε, and the sunlight is AM1.5G. The sphere is far smaller than the wavelength, and a value for a range is a mean over photon energy.", "r²SCAN puts the filled d bands of Cu too high, so any transitions from them begin too low, in a true metal by some tenths of an eV.", "The lowest plasmon is taken as the first energy at which ε₁ rises through zero with an ε₂ under 2, or under 5 if that zero is sharp. The strongest peak of energy loss can lie far higher. Over 8 eV ε₁ often grazes zero, so the plasmon can be many eV wide, and another zero could have counted. Its energy hasn't been tested against measurement."], "structure": {"cell": {"a": 5.692, "b": 7.169, "c": 2.799}, "sites": [["Mo", "2a", 0, 0, 0], ["Cu", "2b", 0.5, 0, 0], ["Al", "4f", 0.25, 0.25, 0.5]], "relaxed_in": "r²SCAN", "starting_structure": "a calculated one from the Alexandria database"}, "values": {"unscreened_plasma_energy_of_free_electrons_eV": 5.46, "least_unscreened_plasma_energy_over_polarisations_eV": 5.2, "polarisation_of_plasmon_and_onset": "none, as they are those of the mean ε", "lowest_plasmon_eV": 18.53, "interband_onset_eV": null, "reflectance_percent": {"450 nm": 51, "550 nm": 53, "633 nm": 53, "650 nm": 54}, "permittivity_at_633_nm": {"ε1": 0.14, "ε2": 21}, "interband_ε2": {"0.5 eV": 29, "0.75 eV": 30, "1 eV": 21, "1.25 eV": 20, "1.5 eV": 22, "2 eV": 20, "3 eV": 13, "5 eV": 12}, "colour_CIELAB": {"L*": 78, "a*": -2, "b*": 2, "C*": 3}, "sunlight_absorbed_by_an_opaque_piece_percent": 42, "daylight_through_a_10_nm_film_percent": 22, "width_of_hyperbolic_range_eV": 0.0, "absorption_of_a_small_sphere_in_water_um2_per_um3": {"400 to 700 nm": 14, "700 to 1350 nm": 6.3}, "mean_interband_ε2_from_800_to_2500_nm": 24}, "ground_state": {"method": "r²SCAN", "program": "dft", "energy_above_hull_meV_per_atom": 126, "magnetic_order": "none"}, "notes_on_the_results": {"notes": ["The free electrons' plasma energy is 5.46 eV (5.2 along a, 5.4 along b and 5.7 along c). The mean ε₁ first rises through zero at 1.27 eV, but with an ε₂ of 22 that is too damped to count as a plasmon. The lowest zero that is sharp, or has little loss, is the plasmon at 18.53 eV.", "Up to 8 eV, the mean ε₂ of the transitions between bands has local peaks of 23 at 1.7 eV and 15 at 3.8 eV. It is already over 1 at 0.3 eV, the lowest energy that is looked at, so no onset is given. A clear window, in which it stays under 1 just above the plasmon, is looked for only where the plasmon lies under 5 eV.", "At 633 nm, by axis, ε is −0.40 + 10i along a, −11 + 33i along b and 11 + 21i along c. Depending on the polarisation, it reflects 44% along a, 67% along b and 50% along c, a contrast of 24 points by the unrounded values.", "The absorption of a small sphere of it in water has no strong, clear peak between 0.5 and 5 eV, but rises to 45 μm² per μm³ by 5 eV. The sphere's plasmon needs ε₁ near −3.5 and a small ε₂.", "From 1.12 eV to 3.42 eV, ε₁ is negative for one polarisation and positive for another, and that is the widest of several such stretches. But to count as hyperbolic it has to be larger in size than ε₂ in both, and no such range is 0.05 eV wide. Within that stretch it comes nearest at 2.23 eV, where ε is 4.4 + 9.5i along a, −11 + 21i along b and 16 + 29i along c."]}, "run_times": {"this_property": ["r²SCAN single point with independent-particle optics (4 atoms, 1,024 k-points, 46 bands, k·p interpolation between the k-points): 58 s on 4 vCPUs (Intel Xeon)."]}}